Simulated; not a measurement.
{"formula": "Sr5Ga5Si", "space_group": "P-6m2", "property": "optical response and colour of a metal", "method": {"name": "r²SCAN", "program": "dft", "known_error": "In our tests on 21 metals, its reflectance near 633 nm missed the measured one by 4 percentage points in the median, but by 19 to 28 in copper, TiN and AuAl₂, and in an earlier test by 38 in VN."}, "notes": ["The spectrum is that of independent particles, without local fields or spin–orbit coupling. The free electrons' damping isn't calculated, but taken as 0.1 eV. The transitions between bands are smeared by 0.1 eV, and their lifetimes, which would smooth peaks and dips, are left out.", "A reflectance is a flat surface's at normal incidence, and the colour is that of its mirror reflection in daylight. They and ε are means over polarisations. The film is free-standing and has that mean ε, and the sunlight is AM1.5G. The sphere is far smaller than the wavelength, and a value for a range is a mean over photon energy.", "The lowest plasmon is taken as the first energy at which ε₁ rises through zero with an ε₂ under 2, or under 5 if that zero is sharp. The strongest peak of energy loss can lie far higher. Over 8 eV ε₁ often grazes zero, so the plasmon can be many eV wide, and another zero could have counted. Its energy hasn't been tested against measurement."], "values": {"unscreened_plasma_energy_of_free_electrons_eV": 2.49, "least_unscreened_plasma_energy_over_polarisations_eV": 2.02, "polarisation_of_plasmon_and_onset": "across c", "lowest_plasmon_eV": 11.64, "interband_onset_eV": null, "reflectance_percent": {"450 nm": 56, "550 nm": 53, "633 nm": 55, "650 nm": 55}, "permittivity_at_633_nm": {"ε1": 0.68, "ε2": 22}, "interband_ε2": {"0.5 eV": 17, "0.75 eV": 16, "1 eV": 18, "1.25 eV": 27, "1.5 eV": 31, "2 eV": 21, "3 eV": 11, "5 eV": 5.4}, "colour_CIELAB": {"L*": 78, "a*": 1, "b*": -1, "C*": 2}, "sunlight_absorbed_by_an_opaque_piece_percent": 47, "daylight_through_a_10_nm_film_percent": 22, "width_of_hyperbolic_range_eV": 0.0, "absorption_of_a_small_sphere_in_water_um2_per_um3": {"400 to 700 nm": 16, "700 to 1350 nm": 3.8}, "mean_interband_ε2_from_800_to_2500_nm": 22}, "structure": {"cell": {"a": 5.691, "c": 10.418}, "sites": [["Sr", "1a", 0, 0, 0], ["Sr", "2h", "1/3", "2/3", 0.323], ["Sr", "2i", "2/3", "1/3", 0.1956], ["Ga", "2g", 0, 0, 0.3097], ["Ga", "3k", 0.8237, 0.1763, 0.5], ["Si", "1c", "1/3", "2/3", 0]], "relaxed_in": "r²SCAN", "starting_structure": "a guess, made by putting other elements into a known structure and scaling its cell"}, "ground_state": {"method": "r²SCAN", "program": "dft", "energy_above_hull_meV_per_atom": 76, "magnetic_order": "none"}, "notes_on_the_results": {"notes": ["The free electrons' plasma energy is 2.49 eV (2.7 across c and 2.0 along c). The plasmon is given for light polarised across c, where the crystal conducts best. That polarisation's ε₁ first rises through zero at 0.47 eV, but with an ε₂ of 27 that is too damped to count as a plasmon. The lowest zero that is sharp, or has little loss, is the plasmon at 11.64 eV.", "Up to 8 eV, the mean ε₂ of the transitions between bands has a local peak of 31 at 1.4 eV. For light polarised across c, the ε₂ of the transitions between bands is already over 1 at 0.3 eV, the lowest energy that is looked at, so no onset is given. A clear window, in which it stays under 1 just above the plasmon, is looked for only where the plasmon lies under 5 eV.", "At 633 nm, by axis, ε is −0.99 + 23i across c and 4.0 + 22i along c. Depending on the polarisation, it reflects 57% across c and 52% along c, a contrast of 4 points by the unrounded values.", "The absorption of a small sphere of it in water has no strong, clear peak between 0.5 and 5 eV, but rises to 98 μm² per μm³ by 5 eV. The sphere's plasmon needs ε₁ near −3.5 and a small ε₂.", "From 1.92 eV to 2.18 eV, ε₁ is negative for one polarisation and positive for another, and that is the widest of several such stretches. But to count as hyperbolic it has to be larger in size than ε₂ in both, and no such range is 0.05 eV wide. Within that stretch it comes nearest at 2.04 eV, where ε is −1.6 + 20i across c and 3.8 + 20i along c."]}, "run_times": {"this_property": ["r²SCAN single point with independent-particle optics (11 atoms, 320 k-points, 166 bands, k·p interpolation between the k-points): 3.1 min on 4 vCPUs (Intel Xeon)."]}}